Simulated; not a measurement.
{"formula": "Y4ZrSi3", "space_group": "P-31m", "property": "relaxed structure and formation energy", "method": {"name": "r²SCAN", "program": "dft", "known_error": "On alloys and other crystals with few anions or none in our tests, it missed measured formation enthalpies by 0.05 eV per atom and volumes by 1.5% on average. Its competing phases and elements may have used any of our builds. Put on one zero, their energies agreed within 0.13 meV per atom in nine of ten, but about one magnetic run in fifty ended in another state."}, "notes": ["A learned potential took the relaxation's first steps, and DFT finished it. No distortion of lower symmetry was looked for, except any that an order of spins or orbitals brings, so the crystal may be unstable against one.", "The hull is built from a list of measured and predicted phases of these elements, in the same method. Most of those were relaxed by a learned potential and then loosely by DFT, which in a few left the potential's cell as it was.", "In our tests the cohesive energies of 22 transition metals missed by 0.4 eV per atom on average, and a compound carries its elements' errors in proportion.", "The states at the Fermi level are averaged over about 0.1 eV.", "A label such as Y1 counts that element's sites, in the structure's order.", "The formation energy is relative to hcp Y (ferromagnetic in r²SCAN, unlike the real metal; the moments lower that metal by about 40 meV per Y atom), ω-Zr (lower in r²SCAN than its usual form) and diamond Si.", "Our list of phases has no other structure of this formula, so none was compared.", "The relaxed crystal is itself among the listed phases, one from the Materials Project."], "caution": "Some of these results are doubtful; see the notes after them.", "values": {"formation_energy_eV_per_atom": -0.767, "energy_above_hull_meV_per_atom": 38, "cohesive_energy_eV_per_atom": 5.29, "band_gap_eV": 0.0, "states_at_fermi_level_per_eV_per_atom": 0.52, "unenhanced_sommerfeld_coefficient_mJ_per_K2_per_mol_of_atoms": 1.24, "density_g_per_cm3": 4.7, "volume_Å3_per_atom": 23.47, "magnetic_order": "ferromagnetic", "kind_of_order_is_decided_in_this_method": false, "net_moment_μB_per_formula_unit": 0.14, "dimensions_of_bonding": 3, "is_polar": false, "nearest_neighbours_Å": {"Y–Si": 2.91, "Zr–Si": 2.91}, "neighbours": {"Y1": "6 Si at 3.08 Å, 2 Zr at 3.11 Å and 6 Y at 3.59 Å", "Y2": "5 Si at 2.91 to 3.55 Å, 6 Y (2 at 3.55, 2 at 3.59 and 2 at 3.66 Å) and 2 Zr at 3.55 Å", "Zr": "6 Si at 2.91 Å and 8 Y (2 at 3.11 and 6 at 3.55 Å)", "Si": "2 Zr at 2.91 Å, 7 Y at 2.91 to 3.55 Å and 1 Si at 3.26 Å"}, "lowest_mixture_of_other_formulas": [{"formula": "Y5Si3", "space_group": "P6_3/mcm", "share_of_atoms": 0.8, "formation_energy_eV_per_atom": -0.784, "structure_is_from": "the Materials Project"}, {"formula": "Zr3Si2", "space_group": "P4/mbm", "share_of_atoms": 0.125, "formation_energy_eV_per_atom": -0.928, "structure_is_from": "the Materials Project"}, {"formula": "Zr2Si", "space_group": "I4/mcm", "share_of_atoms": 0.075, "formation_energy_eV_per_atom": -0.827, "structure_is_from": "the Materials Project"}], "energy_above_that_mixture_meV_per_atom": 38}, "structure": {"cell": {"a": 8.347, "c": 6.223}, "sites": [["Y", "2c", "1/3", "2/3", 0], ["Y", "6k", 0.2455, 0, 0.2564], ["Zr", "2d", "1/3", "2/3", 0.5], ["Si", "6k", 0.3987, 0, 0.724]], "relaxed_in": "r²SCAN", "before_relaxation": {"source": "a calculated one from the Materials Project", "space_group": "P-31m", "cell": {"a": 8.369, "c": 6.2}, "sites": [["Y", "2c", "1/3", "2/3", 0], ["Y", "6k", 0.2459, 0, 0.257], ["Zr", "2d", "1/3", "2/3", 0.5], ["Si", "6k", 0.3982, 0, 0.7241]]}}, "notes_on_the_results": {"notes": ["Its moments are too faint for the states to be ranked, so the kind of order isn't decided.", "DFT often gives a metal weak moments that the real one lacks, so this one's may not be real."]}, "run_times": {"relaxation_and_ground_state": ["r²SCAN single point, 8 runs: from 8 s (16 atoms, 96 k-points, light settings) to 69 s (32 atoms, 48 k-points, spin-polarised, light settings) on 4 vCPUs (Intel Xeon), summing to 5.4 min.", "r²SCAN single point, 2 runs (spin-polarised): 18 s (16 atoms, 288 k-points) and 35 s (32 atoms, 48 k-points, light settings) on 16 vCPUs (AMD EPYC).", "r²SCAN relaxation (16 atoms, 150 k-points, spin-polarised, 4 steps): 2.0 min on 4 vCPUs (AMD EPYC 7R43).", "r²SCAN single point with band energies (16 atoms, 288 k-points, bands at 96 k-points, spin-polarised): 24 s on 16 vCPUs (AMD EPYC).", "Together these used 50 vCPU-minutes."]}}